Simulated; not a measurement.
{"formula": "NaAcOsO6", "space_group": "P312", "property": "relaxed structure and formation energy", "method": {"name": "r²SCAN", "program": "dft", "known_error": "On oxides and halides in our tests, it missed measured formation enthalpies by 0.07 eV per atom and volumes by 1% on average."}, "notes": ["A learned potential took the relaxation's first steps, and DFT finished it. No distortion of lower symmetry was looked for, except any that an order of spins or orbitals brings, so the crystal may be unstable against one.", "The values with spin–orbit coupling rest on a further run, with no atom moved. All the others leave it out.", "The hull is built from a list of measured and predicted phases of these elements, in the same method. Most of those were relaxed by a learned potential and then loosely by DFT, which in a few left the potential's cell as it was.", "In our tests the cohesive energies of 22 transition metals missed by 0.4 eV per atom on average, and a compound carries its elements' errors in proportion.", "The formation energy is relative to bcc Na, fcc Ac, hcp Os and O₂ molecules.", "Our list of phases has no other structure of this formula, so none was compared.", "Actinium has no stable isotope, so this crystal is radioactive.", "The gap in r²SCAN is typically 20 to 30% too narrow, by our tests."], "structure": {"cell": {"a": 5.51, "c": 5.111}, "sites": [["Na", "1a", 0, 0, 0], ["Ac", "1d", "1/3", "2/3", 0.5], ["Os", "1e", "2/3", "1/3", 0], ["O", "6l", 0.393, 0.0595, 0.7918]], "relaxed_in": "r²SCAN", "before_relaxation": {"source": "a calculated one from the Alexandria database", "space_group": "P312", "cell": {"a": 5.582, "c": 5.132}, "sites": [["Na", "1a", 0, 0, 0], ["Ac", "1d", "1/3", "2/3", 0.5], ["Os", "1e", "2/3", "1/3", 0], ["O", "6l", 0.3943, 0.057, 0.7894]]}}, "values": {"formation_energy_eV_per_atom": -1.926, "energy_above_hull_meV_per_atom": 22, "cohesive_energy_eV_per_atom": 5.23, "band_gap_eV": 1.35, "gap_is_direct": true, "least_direct_gap_eV": 1.35, "density_g_per_cm3": 6.63, "volume_Å3_per_atom": 14.93, "magnetic_order": "none", "formation_energy_with_spin_orbit_eV_per_atom": -1.924, "band_gap_with_spin_orbit_eV": 1.25, "least_direct_gap_with_spin_orbit_eV": 1.27, "dimensions_of_bonding": 3, "is_polar": false, "nearest_neighbours_Å": {"Os–O": 1.85, "Na–O": 2.28, "Ac–O": 2.51}, "neighbours": {"Na": "6 O at 2.28 Å", "Ac": "6 O at 2.51 Å [AcO₆ octahedron, angles 83 to 101°]", "Os": "6 O at 1.85 Å [OsO₆ octahedron]", "O": "1 Os at 1.85 Å, 1 Na at 2.28 Å and 1 Ac at 2.51 Å"}, "shortest_distances_of_other_pairs_Å": {"Na–Os": 3.18}, "lowest_mixture_of_other_formulas": [{"formula": "Na2OsO5", "space_group": "Cc", "share_of_atoms": 0.444, "formation_energy_eV_per_atom": -1.409, "structure_is_from": "Alexandria"}, {"formula": "Ac3Os2O10", "space_group": "C2/m", "share_of_atoms": 0.417, "formation_energy_eV_per_atom": -2.552, "structure_is_by_analogy": true}, {"formula": "Ac2O2(O2)", "space_group": "C2/m", "share_of_atoms": 0.083, "formation_energy_eV_per_atom": -3.087, "structure_is_by_analogy": true}, {"formula": "O2", "space_group": "C2/m", "share_of_atoms": 0.056, "formation_energy_eV_per_atom": -0.028, "structure_is_from": "the Materials Project"}], "energy_above_that_mixture_meV_per_atom": 22}, "notes_on_the_results": {"notes": ["Through its 6 O, Na shares edges with 3 Os, and corners with 6 Ac. Through its 6 O, Ac shares corners with 6 Na and 6 Os. Through its 6 O, Os shares edges with 3 Na, and corners with 6 Ac.", "No moments survive from a start with parallel spins.", "The band gap is direct, at Γ."]}, "run_times": {"relaxation_and_ground_state": ["The learned potential PET-MAD, first guess at the structure, which DFT may not use (9 atoms): 15 s on 4 vCPUs (AMD EPYC).", "r²SCAN single point, 3 runs (9 atoms): from 5 s (4×4×4 k-mesh) to 15 s (81 k-points, spin-polarised) on 4 vCPUs (AMD EPYC), summing to 30 s.", "r²SCAN relaxation (9 atoms, 81 k-points, 7 steps): 29 s on 4 vCPUs (AMD EPYC).", "r²SCAN single point with band energies, 2 runs (9 atoms, 80 k-points): 4 s (bands at 3 k-points) and 9 s (bands at 65 k-points) on 4 vCPUs (AMD EPYC).", "r²SCAN+SOC single point with band energies (9 atoms, 4×4×4 k-mesh, bands at 8 k-points): 30 s on 4 vCPUs (AMD EPYC).", "Together these used 7.8 vCPU-minutes."]}}